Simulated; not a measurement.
{"compound": "Er(bipy)(C6H9O2)3", "formula": "C28H35ErN2O6", "g_per_mol": 662.9, "ligands_with_charges_guessed_from_their_bond_lengths": {"bipy": "c1ccnc(c1)-c1ccccn1, bound by 2 N", "C6H9O2": "CCC(=O)C=C(C)[O-], bound by 2 O"}, "crystal": "The start is a measured structure (at 293 K, Silva et al., 2014, doi:10.1039/c4dt00168k; COD 7029660). As it's used here, it's in P2_1/c and is made of molecules, with 4 C28H35ErN2O6 in a primitive cell.", "method": "Plane-wave PAW DFT in VASP 6.6.1, at 520 eV, without spin–orbit coupling. rev-vdW-DF2 relaxed the crystal, with its cell and in its starting symmetry unless a mode at Γ proved clearly unstable, and the free molecule. r²SCAN-D4, r²SCAN+rVV10 and, in all but the dearest crystals, PBE0-D4 are single points on those structures. The compound is taken to stay this crystal and to evaporate whole: melting, other crystal forms, the loss of a ligand and decomposition weren't calculated, so a value doesn't show that it can be sublimed. Each molecule is in a cube that keeps it over 9 Å from its images, with a dipole correction. The crystal's k-mesh is 2×2×1 for its energies, in a primitive cell of 9.2×12.8×22.9 Å, and repeats over at least 10.5 Å for its relaxation. PBE0's exact exchange is cut off at 7 Å in both phases. No larger or smaller molecule was tried in the vapour. Its vibrations weren't calculated, so it has no vapour pressure, and the crystal's stability is untested.", "known_errors": ["In a check against measurements, rev-vdW-DF2 met our marks for enthalpies and temperatures, but missed our mark for changes between like compounds. They're mostly halides, carbonyls, cyclopentadienyls and β-diketonates, with no amide or alkoxide. Some vibrations, single points and gases' shapes were redone after its first scores.", "On 69 measured crystals the enthalpy's mean error was 13% in rev-vdW-DF2, 13% in r²SCAN-D4, 19% in r²SCAN+rVV10 and 11% in PBE0-D4, with biases of +8%, +3%, +17% and +3%. Part of that is the measurements', as two of one compound differ by 13% on average, in the 39 that have several. In rev-vdW-DF2 the change between 92 like pairs was off by 14 kJ/mol (81% of its mean size), with the right sign in 40 of the 53 changes of 10 kJ/mol or more.", "On 29, the kelvins at which a measured pressure is reached were off by 8%, 12%, 8% and 12%, in that order of methods, and the pressures by a mean 1.0, 1.6, 1.0 and 1.7 powers of ten. For the 16 metal-organics, hypothetical packings included, log10 of the calculated pressure over the measured one averaged +1.2, +1.9, +0.1 and +2.4, and 9 M(acac)3's entropies of sublimation were 12 to 20% too high, which r²SCAN+rVV10's high enthalpies offset.", "Hypothetical packings were off by 24% in 25 enthalpies and 15% in 6 temperatures, in rev-vdW-DF2. The worst temperature, ZrBr4's, was off by -44%.", "A second DFT program, our DFT code, repeated 44 early crystals' static energies on the same structures. It differed by a mean 1.5% in r²SCAN+rVV10, but was always lower in rev-vdW-DF2: by 4 to 7% for compounds with carbon, and by up to 18% for halides.", "In small crystals, 680 eV (six tested) or finer grids (five) moved the static energies by 0.6% at most. Another 3 Å on the least vacuum and the mesh's least repeat (eleven) moved them by up to 0.3%, or 2% in SbI3. A larger cell for the vibrations moved six crystals' entropies by up to 1.6%, and their lowest optical modes by up to 7%, but in 39 whose first cell had forces of over 0.04 eV/Å it moved the entropy by up to 6%, and in 17 of those a low mode by 10 to 58%. ", "For a random 30 early molecules of over 35 atoms, a longer search of the gas's shapes, from another seed, gained at most 0.6 kJ/mol (0.3% of the static energy). "], "spin": {"net_unpaired_electrons": "0", "about": "No other spin of the crystal's own molecule was calculated. The 4f shell of Er is held in the core, and isn't counted."}, "sublimation": [{"change": "Er(bipy)(C6H9O2)3, crystal → Er(bipy)(C6H9O2)3, gas", "static_energy_kJ_per_mol": {"rev-vdW-DF2": 212.7, "r²SCAN-D4": 198.3, "r²SCAN+rVV10": 224.3, "PBE0-D4": 191.7, "range": "32.6 kJ/mol, 16% of their mean size"}, "enthalpy_at_298_K_kJ_per_mol_guessed_as_2RT_less": {"rev-vdW-DF2": 207.7, "r²SCAN-D4": 193.3, "r²SCAN+rVV10": 219.3, "PBE0-D4": 186.8, "range": "32.5 kJ/mol, 16% of their mean size"}}], "parts_of_the_first_static_energy_kJ_per_mol": {"parting_the_rigid_molecules_in_rev-vdW-DF2": 229.7, "their_relaxing_in_the_gas_in_rev-vdW-DF2": -17.0, "the_D4_term_of_r²SCAN-D4": 116.1, "the_D4_term_of_PBE0-D4": 193.1}, "in_rev-vdW-DF2": {"mean_bonds_Å": {"measured": {"Er–O": 2.298, "Er–N": 2.558}, "relaxed_crystal": {"Er–O": 2.302, "Er–N": 2.544}, "gas": {"Er–O": 2.288, "Er–N": 2.553}}, "crystal": {"density_g_per_cm3": 1.629, "short_contacts_between_molecules_Å": {"O···H": 2.26, "C···H": 2.61, "H···H": 2.09}, "space_group": "P2_1/c", "hall_symbol": "-P 2ybc", "cell_Å_and_degrees": [9.219, 22.894, 15.568, 90.0, 124.655, 90.0], "fractional_sites": "Er 0.2857 0.8511 0.1645; O 0.4686 0.7876 0.1533; O 0.3054 0.8632 0.3182; O 0.2988 0.8971 0.0391; O 0.2420 0.7609 0.2118; O 0.5616 0.8880 0.2805; O 0.2144 0.9481 0.1669; N 0.0758 0.7975 0.9908; N 0.9656 0.8501 0.0991; C 0.8807 0.7107 0.8424; C 0.6143 0.8466 0.0343; C 0.0443 0.7277 0.8651; C 0.7386 0.8790 0.1217; C 0.8131 0.7393 0.8914; C 0.6685 0.8155 0.9805; C 0.4013 0.6922 0.1807; C 0.5557 0.9243 0.4222; C 0.2580 0.9988 0.0502; C 0.1369 0.7709 0.9406; C 0.9117 0.8802 0.1502; C 0.9125 0.7835 0.9640; C 0.8464 0.8171 0.0162; C 0.4865 0.7321 0.1547; C 0.3972 0.8977 0.3956; C 0.2866 0.9500 0.0075; C 0.2822 0.7083 0.2061; C 0.6290 0.9181 0.3643; C 0.2233 0.9956 0.1275; C 0.6023 0.7084 0.1227; C 0.3255 0.9112 0.4599; C 0.3016 0.9585 0.9167; C 0.0026 0.6521 0.1219; C 0.7482 0.0060 0.3292; C 0.1827 0.0457 0.2585; C 0.1874 0.6605 0.2227; C 0.7953 0.9517 0.3983; C 0.1912 0.0527 0.1641; H 0.8021 0.6764 0.7860; H 0.4778 0.8462 0.0104; H 0.1020 0.7079 0.8270; H 0.7000 0.9026 0.1669; H 0.6848 0.7263 0.8735; H 0.5735 0.7903 0.9112; H 0.4269 0.6457 0.1800; H 0.6263 0.9515 0.4922; H 0.2533 0.0418 0.0185; H 0.2674 0.7849 0.9633; H 0.0140 0.9058 0.2167; H 0.5310 0.7113 0.0369; H 0.6379 0.6624 0.1452; H 0.7225 0.7349 0.1569; H 0.2066 0.9388 0.4126; H 0.2836 0.8707 0.4782; H 0.4206 0.9347 0.5325; H 0.4344 0.9464 0.9387; H 0.2750 0.0037 0.8886; H 0.2073 0.9292 0.8528; H 0.9232 0.6920 0.1032; H 0.9320 0.6158 0.1293; H 0.0110 0.6425 0.0555; H 0.6633 0.9941 0.2459; H 0.8677 0.0275 0.3444; H 0.6759 0.0380 0.3444; H 0.0756 0.0159 0.2412; H 0.1592 0.0883 0.2814; H 0.3066 0.0273 0.3254; H 0.1763 0.6734 0.2870; H 0.2631 0.6195 0.2445; H 0.8666 0.9645 0.4810; H 0.8820 0.9226 0.3898; H 0.2961 0.0838 0.1808; H 0.0674 0.0719 0.0975"}, "gas": {"Er(bipy)(C6H9O2)3": {"search": "The learned potential OrbMol-v2 relaxed 32 shaken starts, with any groups turned, and no other isomer tried. DFT relaxed the shape that it has in the crystal's start, and the potential's lowest. They ended within 0.3 kJ/mol.", "ligand_atoms_at_bonding_distance": "Er has 2 N and 6 O", "dipole_D": 6.09, "structure_Å": "Er 0.287 -0.213 0.009; O 2.164 0.135 -1.246; O -0.782 -2.216 -0.164; O 1.477 1.163 1.393; O -0.399 -0.286 -2.198; O 1.737 -1.718 0.884; O -0.686 -0.437 2.084; N -0.097 2.203 -0.739; N -2.129 0.585 -0.134; C -0.389 4.659 -2.015; C -4.805 1.240 -0.539; C 0.873 4.205 -1.638; C -4.456 0.030 0.057; C -1.502 3.874 -1.730; C -3.796 2.117 -0.924; C 1.477 0.347 -3.513; C 0.538 -3.761 1.076; C 0.879 0.511 3.602; C 0.970 2.969 -1.001; C -3.103 -0.252 0.241; C -1.326 2.645 -1.080; C -2.458 1.760 -0.710; C 2.429 0.353 -2.476; C -0.606 -3.371 0.359; C 1.675 1.184 2.654; C 0.122 0.005 -3.325; C 1.653 -2.924 1.289; C -0.272 -0.230 3.275; C 3.880 0.633 -2.801; C -1.736 -4.359 0.173; C 2.851 2.009 3.127; C -2.100 0.729 -4.297; C 3.214 -2.578 3.243; C -1.304 -2.342 4.206; C -0.803 -0.053 -4.529; C 2.856 -3.462 2.043; C -1.113 -0.832 4.388; H -0.509 5.616 -2.526; H -5.852 1.502 -0.701; H 1.772 4.791 -1.834; H -5.213 -0.687 0.377; H -2.495 4.219 -2.014; H -4.054 3.071 -1.383; H 1.817 0.559 -4.527; H 0.577 -4.777 1.468; H 1.141 0.612 4.655; H 1.928 2.561 -0.674; H -2.766 -1.184 0.698; H 4.225 1.497 -2.210; H 4.048 0.829 -3.868; H 4.489 -0.229 -2.487; H -2.639 -3.975 0.678; H -1.977 -4.438 -0.899; H -1.503 -5.354 0.573; H 3.769 1.615 2.664; H 2.963 2.006 4.219; H 2.732 3.047 2.776; H -2.609 0.359 -3.395; H -2.783 0.625 -5.152; H -1.890 1.802 -4.156; H 3.373 -1.541 2.914; H 4.128 -2.938 3.739; H 2.400 -2.571 3.985; H -1.735 -2.555 3.217; H -1.972 -2.751 4.978; H -0.340 -2.871 4.267; H -1.046 -1.119 -4.697; H -0.280 0.308 -5.428; H 2.674 -4.501 2.359; H 3.703 -3.475 1.334; H -0.663 -0.609 5.368; H -2.099 -0.332 4.358"}}}, "run_times": ["r²SCAN single point on a molecule, to choose its spin, in VASP (72 atoms): 133 s on 32 vCPUs (AMD EPYC).", "rev-vdW-DF2 relaxation of a crystal and its cell in VASP (288 atoms): 3,540 s on 32 vCPUs (AMD EPYC).", "single points on a crystal, up to r²SCAN+rVV10, in VASP (288 atoms): 2,336 s on 32 vCPUs (AMD EPYC).", "single points on a crystal, up to PBE0, in VASP (288 atoms): 19,458 s on 32 vCPUs (AMD EPYC).", "rev-vdW-DF2 single point on a molecule in its crystal's shape, in VASP (72 atoms): 468 s on 32 vCPUs (Intel Xeon).", "a search of a molecule's shapes, with the learned potential OrbMol-v2 (72 atoms): 433 s on 8 vCPUs (AMD EPYC).", "rev-vdW-DF2 relaxation of a molecule in VASP, 2 runs (72 atoms): 1,256 to 2,464 s each on 32 vCPUs (AMD EPYC, Intel Xeon).", "single points on a molecule, up to r²SCAN+rVV10, in VASP (72 atoms): 1,279 s on 32 vCPUs (AMD EPYC).", "single points on a molecule, up to PBE0, in VASP (72 atoms): 7,811 s on 32 vCPUs (AMD EPYC)."]}